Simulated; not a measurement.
{"formula": "BiGeTe3", "space_group": "P-31m", "property": "barrier to an ion's migration", "of": {"ion": "Te", "charge": -2, "mechanism": "vacancy", "path": "the easiest"}, "method": {"name": "r²SCAN+rVV10 in a supercell, on paths from nudged elastic bands in the learned potential PET-MAD", "program": "The DFT code, with UPET 0.3.1 and ASE 3.30 for the paths", "known_error": "For doubly charged ions in crystals without moments we have compared only four barriers with measurements, which plain r²SCAN missed by 0.1 to 0.3 eV, three of them too low."}, "notes": ["The values leave out spin–orbit coupling.", "The remaining notes are on the crystal's structure and ground state.", "Without spin–orbit coupling, the gap in r²SCAN+rVV10 of a compound of Pb, Bi or Po can be far wider than the real one, as it is in PbTe and Bi₂Te₃.", "With spin–orbit coupling a gap in r²SCAN+rVV10 is usually too narrow, so it needn't be nearer the real one than the gap without."], "structure": {"cell": {"a": 7.359, "c": 7.258}, "sites": [["Bi", "2c", "1/3", "2/3", 0], ["Ge", "2e", 0, 0, 0.1661], ["Te", "6k", 0.3349, 0, 0.277]], "relaxed_in": "r²SCAN+rVV10", "starting_structure": "a calculated one, made by putting other elements into a structure from the Materials Project or the Crystallography Open Database and relaxing it with the learned potential PET-OMat"}, "values": {"barrier_eV": null}, "ground_state": {"method": "r²SCAN+rVV10", "program": "dft", "energy_above_hull_meV_per_atom": 0, "magnetic_order": "none"}, "notes_on_the_results": {"notes": ["No barrier is given, since with the charge of Te as a simple ion, the vacancy's supercell has no gap left, so either that isn't its charge or the supercell is too small.", "The search ran in the learned potential PET-MAD, in a supercell of 60 atoms that repeats every 12.7 Å, with the crystal's lattice held. The vacancy is made by removing Te²⁻, against a uniform background charge. Te has covalent bonds here, so a real vacancy may take a lower charge.", "Energies are counted from the vacancy's lowest form, and the potential's values, in the same supercell, are in brackets. Those values and all of the potential's other figures below come from structures that the potential relaxed and DFT didn't. The hops calculated in r²SCAN+rVV10 are one of 4.72 Å in the bc plane, with its saddle at 0.51 eV (1.61); one of 4.07 Å in the bc plane, at 0.62 eV (1.55).", "For the lowest vacancy, DFT's energy is that of a structure which the potential relaxed and DFT didn't. The potential's own energies, on structures that it relaxed and DFT didn't, give 1.51 eV in this supercell. DFT has no energy for the saddle that limits the path, so none of its figures counts as a value.", "In the supercell the potential has 1.61 eV for the saddle that limits its own easiest path, and on the same structures, with no atom moved, a second potential, PET-OMat, has 1.14 eV."]}, "run_times": {"this_property": ["The learned potential PET-MAD, relaxations and nudged elastic bands for a vacancy's hops, then single points of the smaller cell in PET-OMat (59 atoms, at least 7 paths, minima and saddles relaxed again with 179 atoms): 12 min on 16 vCPUs (AMD EPYC).", "The learned potential PET-MAD, finite-difference Hessian to precondition DFT's steps, 3 runs (59 atoms): 25 to 85 s each on 4 vCPUs, summing to 2.3 min.", "r²SCAN+rVV10 single point, 8 runs (59 atoms, 9 k-points, charged cell): 32 to 68 s each on 16 vCPUs, summing to 5.5 min.", "Together these used 4.9 vCPU-hours."]}}